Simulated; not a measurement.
{"formula": "BiInTeS2", "space_group": "P2_1/m", "property": "point defect", "of": {"defect": "Sn on In's site"}, "method": {"name": "r²SCAN+rVV10 supercell at one k-point, searched from several starting structures in PBEsol, corrected for its size, and set against HSE06's band edges", "program": "VASP 6.6.1, with our DFT code for the band edges and the permittivity, and pydefect 0.10.1 for the correction"}, "notes": ["Charges from +1 to −1 were calculated, in a supercell of 50 atoms whose images lie 11.0 Å apart. There, at one mean-value k-point, away from Γ, VASP relaxed eleven defect structures with PBEsol, and then, with r²SCAN+rVV10, the best at each charge that the defect held. A relaxation stops, often at its first step in the second functional, once it is predicted to gain under 4 meV more in the first or 8 meV in the second, and that gain is counted. One that runs out of steps may have up to 50 meV left. The size correction (after Kumagai and Oba) uses a static permittivity of 20 to 109 by axis.", "Only the nearest neighbours are listed, so longer bonds may be left out.", "The remaining notes are on the crystal's structure and ground state.", "With spin–orbit coupling a gap in r²SCAN+rVV10 is usually too narrow, so it needn't be nearer the real one than the gap without."], "caution": "Some of these results are doubtful; see the notes after them.", "structure": {"cell": {"a": 6.748, "b": 5.321, "c": 7.947, "beta": 96.66}, "sites": [["Bi", "2e", 0.2416, 0.25, 0.4084], ["In", "2e", 0.1172, 0.25, 0.8619], ["Te", "2e", 0.4946, 0.25, 0.7628], ["S", "2e", 0.9015, 0.25, 0.5711], ["S", "2e", 0.9453, 0.25, 0.1215]], "relaxed_in": "r²SCAN+rVV10", "starting_structure": "a calculated one from the Alexandria database"}, "values": {"host_band_gap_eV": 1.61, "stable_charges": null, "transition_levels": [{"charges": "+1/0", "above_valence_band_eV": null, "below_conduction_band_eV": null}], "formation_energy_with_fermi_level_at_valence_band_top_eV": {"+1": -0.79, "0": null}, "formation_energy_with_fermi_level_in_mid_gap_eV": 0.01, "growth_for_these_energies": {"favours_the_defect": "most", "chemical_potentials_from_elements_at_0_K_eV": {"Sn": -0.52, "In": -1.14}, "in_equilibrium_with": ["the phases into which the crystal would decompose, in its place", "solid In₂S₃ from the Materials Project", "solid Sn₂S₃ from the Materials Project"]}, "unpaired_electrons": {"+1": 0, "0": 1}}, "ground_state": {"method": "r²SCAN+rVV10", "program": "our DFT code", "energy_above_hull_meV_per_atom": 110, "magnetic_order": "none"}, "notes_on_the_results": {"notes": ["Aligned by the mean electrostatic potential, HSE06's valence-band top lies 0.21 eV below r²SCAN+rVV10's, and its conduction-band bottom 0.12 eV above r²SCAN+rVV10's, whose gap is 1.27 eV with the supercell's settings. These values leave out spin–orbit coupling, which narrows the ground state's gap by 0.12 eV. Unless it is said below, a deep level stays put while those edges move, so its depth changes by that edge's shift.", "At a charge of +1, it has 4 S at 2.44 to 2.67 Å and 1 Te at 2.75 Å, where In had 4 S at 2.48 to 2.70 Å and 1 Te at 2.75 Å. At a charge of −1, it has 4 S at 2.66 to 2.75 Å and 1 Te at 3.02 Å, where In had 4 S at 2.48 to 2.70 Å and 1 Te at 2.75 Å.", "These energies put the crystal 110 meV per atom above its competing phases of other formulas, so it is taken as level with them, which narrows the chemical potentials' range or fixes them.", "The following capture's numbers are only for information, and aren't settled, since the energy of one of its two charges isn't. At a charge of −1 the defect can capture a hole from the valence-band top, which frees 1.07 eV. The atoms then move, by 4.1 amu^½ Å in mass-weighted distance, and give 0.28 eV to phonons, so the emission peaks at 0.78 eV. Of that relaxation, 0.09 eV is the correction for the cell's size, mostly for the ions' polarisation beyond it. The motion and its forces are only those within the cell. By the forces that set off that motion, the phonons' mean energy is 22 meV, and so the Huang–Rhys factor is 13. That makes the band 0.19 eV wide at half its height in the cold, and 0.29 eV at 300 K. The two states' parabolas cross 0.54 eV up, which is the classical barrier to capture without light. Any error in HSE06's gap passes into these energies. This capture is at the level (0/−1), 1.07 eV above the valence-band top and 0.54 eV below the conduction-band bottom. That isn't among the levels above, since the state at a charge of 0 misses being stable by 0.16 eV where it comes nearest. In that state, with one unpaired electron and 48% of the atoms' spin on one Sn, one Te, one Bi and one S, it has 4 S at 2.51 to 2.70 Å and 1 Te at 2.84 Å, where In had 4 S at 2.48 to 2.70 Å and 1 Te at 2.75 Å.", "The charge 0 misses being stable by 0.16 eV. But its electron is taken to move with the conduction-band bottom from r²SCAN to HSE06, which adds 0.12 eV, while those at −1 aren't, in much the same structure. So it may be stable, and its energy and levels aren't settled. Whether a charge more negative than 0 is stable isn't known, since that turns on an energy that this method can't give.", "These numbers aren't settled, and are only for information. The charges that came out stable are +1 and −1. With the Fermi level at the valence-band top, the formation energy came out at 0.59 eV at a charge of 0 and 1.66 eV at −1. Counted from the valence-band top, the runs put the level (+1/−1) at 1.23 eV.", "With the Fermi level less than 0.79 eV above the valence-band top its energy is below zero, so it would form until it had pushed the Fermi level back. No growth is in equilibrium with so unstable a crystal. Its own atoms' chemical potentials are on average 0.11 eV higher than those that are used, and one element's may be many times that, which would shift the formation energies, but not the levels.", "The remaining notes are on the crystal's structure and ground state.", "Spin–orbit coupling narrows the gap in r²SCAN+rVV10 little, if at all. In our tests on such compounds of Pb, Bi or Po, that gap was typically 20 to 30% narrower than HSE06's, which may itself be too wide."], "on_the_method": {"known_error": "Twenty donors' levels were 0.15 eV from measured ones on average, but the seven deeper than 0.1 eV were 0.4 off and the worst 1.4; formation energies were 0.5 eV off for Schottky and Frenkel pairs, nearly all in halides, and a like calculation of neutral oxygen vacancies was 0.8 eV off."}}, "run_times": {"this_property": ["Our DFT code, r²SCAN single point, 2 runs (10 atoms): 6 s (36 k-points) and 17 s (150 k-points) on 4 vCPUs (AMD EPYC).", "Our DFT code, r²SCAN single point with band energies (10 atoms, 36 k-points, bands at 97 k-points): 9 s on 16 vCPUs (AMD EPYC).", "Our DFT code, r²SCAN single point with band energies, 4 runs (10 atoms): from 9 s (36 k-points, bands at 10 k-points) to 22 s (36 k-points, bands at 67 k-points) on 4 vCPUs, summing to 55 s.", "Our DFT code, HSE06 single point with band energies (10 atoms, 75 k-points, bands at 9 k-points): 6.4 min on 16 vCPUs (AMD EPYC).", "Our DFT code, r²SCAN DFPT Γ-point phonons, permittivity and Born charges with their ground state (10 atoms, 60 k-points, 280-point k-mesh for the density and further k-points of its own for the field's response): 98 s on 16 vCPUs (AMD EPYC).", "Our DFT code, r²SCAN DFPT Γ-point phonons with their ground state (10 atoms, 210 k-points): 56 s on 16 vCPUs (AMD EPYC).", "pydefect, finite-size charge corrections, 14 runs: 2 to 3 s each on 4 vCPUs (AMD EPYC), summing to 36 s.", "Its runs, timed or not, include those on the perfect crystal, and any on an element, but not those behind its hull of competing phases."]}}